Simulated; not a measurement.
{"formula": "Sr2Ag5Sn3", "space_group": "Ibam", "property": "orbital make-up of the electronic states", "method": {"name": "r²SCAN, with Löwdin's projections of the states", "program": "our DFT code", "known_error": "In our tests on 61 crystals, our DFT code and VASP agreed within 0.05 eV on a centre and 1 point on a share nine times in ten, but another choice of orbitals often changes a share by 10 to 60% of itself, and typically moves a centre by 0.1 eV, or by 0.3 for an early metal's d and 0.7 for a metal's p."}, "notes": ["Our DFT code projects the states on free atoms' orbitals, made orthogonal by Löwdin's method, and our own script averages over energy, so counts and shares are approximate.", "A shell's centre is the mean energy of the middle 80% of its filled states, over all its element's atoms, and its marks are the means around their 10% and 90% points. Its count includes its share of the bonds, so a formally empty shell has one too.", "Energies are from the Fermi level, and states are counted down to −12 eV, or −17 for Sn 5s and Sn 5p. A shell may have gaps between its marks, so its centre is a mean and needn't be a level. Weight in a distant band can pull a mark far out, and the centre too.", "Densities of states are of both spins, and are converged to about 5%, except beside narrow peaks and in dips. Those at the Fermi level are averaged over about 0.1 eV, so beside a steep edge they take in its tail.", "The rest of the states lies in shells that aren't named, such as most elements' outer s, or in no orbital, as between the atoms. Most metals' empty p shells aren't projected on, so their neighbours' counts and shares take in part of that weight.", "The empty d shell of Sr is projected on for the shares, and not for the counts.", "The d shell of Sr is wide enough to take in part of the neighbours' states, so its weight at the Fermi level can be too high.", "These states are calculated without spin–orbit coupling, which would split Sn 5p."], "structure": {"cell": {"a": 11.626, "b": 12.919, "c": 6.634}, "sites": [["Sr", "8j", 0.2377, 0.124, 0], ["Ag", "4a", 0, 0, 0.25], ["Ag", "8g", 0, 0.2662, 0.25], ["Ag", "8j", 0.1456, 0.3838, 0], ["Sn", "4b", 0.5, 0, 0.25], ["Sn", "8j", 0.1239, 0.865, 0]], "relaxed_in": "r²SCAN", "starting_structure": "a calculated one from the Alexandria database"}, "values": {"filled_shells": {"Ag 4d": {"electrons_per_atom": 9.8, "centre_eV": -4.98, "lower_mark_eV": -5.7, "upper_mark_eV": -4.0}, "Sn 5s": {"electrons_per_atom": 1.6, "centre_eV": -7.36, "lower_mark_eV": -8.9, "upper_mark_eV": -2.4}, "Sn 5p": {"electrons_per_atom": 3.5, "centre_eV": -2.31, "lower_mark_eV": -5.5, "upper_mark_eV": -0.4}}, "states_at_the_fermi_level_per_eV_per_atom": 0.36, "mean_states_per_eV_per_atom_in_ranges_from_the_fermi_level": {"−1.5 to 0 eV": 0.45, "−0.3 to 0 eV": 0.43, "0 to 0.3 eV": 0.39, "0 to 1.5 eV": 0.31}, "shares_at_the_fermi_level_percent": {"Sn 5p": 49, "Sr 4d": 23, "Ag 4d": 8, "Sn 5s": 3, "the rest": 16}, "states_at_the_fermi_level_per_eV_per_atom_of_its_element": {"Sr 4d": 0.41, "Ag 4d": 0.061, "Sn 5s": 0.041, "Sn 5p": 0.59}}, "ground_state": {"method": "r²SCAN", "program": "our DFT code", "energy_above_hull_meV_per_atom": 45, "magnetic_order": "none"}, "notes_on_the_results": {"notes": ["Within 1.5 eV of the Fermi level the density of states, per eV and atom and averaged over about 0.1 eV, is highest (0.54) at −0.60 eV. It stays above half of that from −2.03 to +0.53 eV, which reaches beyond those 1.5 eV. Within 1.5 eV of the Fermi level it is lowest (0.20) at +1.25 eV."]}, "run_times": {"this_property": ["Our DFT code, r²SCAN single point with density of states, 2 runs (20 atoms, 6×6×6 k-mesh, 11×11×11 k-mesh for the density of states): 2.8 to 3.6 min each on 16 vCPUs (Intel Xeon).", "Of these, the runs added for the analysis of the shells (methods run: r²SCAN) used 58 vCPU-minutes.", "Of these, the runs added for the analysis of the Fermi level (methods run: r²SCAN) used 45 vCPU-minutes.", "A calculation may also rest on runs that weren't added for it."]}}